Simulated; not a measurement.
{"formula": "Ba3Ca2Mg2Au4", "space_group": "P-3m1", "property": "Bader charges", "method": {"name": "r²SCAN, with Bader's analysis of the density", "program": "our DFT code", "known_error": "In our tests on over 100 crystals, our DFT code's and VASP's mean charges of an element differed by 0.01 e in the median, and by about 0.3 e at most, in perchlorates, where our DFT code's match a calculation with all the electrons."}, "notes": ["Sites are numbered by element in the order of the structure's list, and are given only where an element's atoms differ by 0.05 e or more.", "A Bader charge is not an oxidation state: in a salt it's usually smaller, and in an alloy it also counts how the atoms share the space.", "Our own script averages the atoms' charges, and gives any maximum of the density on a bond between two like atoms of a non-metal or metalloid to those atoms.", "Electrons between the atoms, as in an electride, count as an atom's unless the density has a maximum there.", "The values leave out spin–orbit coupling."], "values": {"mean_charges_e": {"Ba": 1.2, "Ca": 1.27, "Mg": 1.03, "Au": -2.05}, "charges_of_unlike_sites_e": {"Au1": -2.19, "Au2": -1.92}, "mean_basin_volumes_Å3": {"Ba": 30.9, "Ca": 17.9, "Mg": 14.7, "Au": 49.4}}, "structure": {"cell": {"a": 4.832, "c": 17.573}, "sites": [["Ba", "1a", 0, 0, 0], ["Ba", "2c", 0, 0, 0.2672], ["Ca", "2d", "1/3", "2/3", 0.4377], ["Mg", "2d", "1/3", "2/3", 0.8644], ["Au", "2d", "1/3", "2/3", 0.1337], ["Au", "2d", "1/3", "2/3", 0.618]], "relaxed_in": "r²SCAN", "starting_structure": "a calculated one from the Alexandria database"}, "ground_state": {"method": "r²SCAN", "program": "our DFT code", "energy_above_hull_meV_per_atom": 91, "magnetic_order": "none"}, "run_times": {"this_property": ["Our DFT code, r²SCAN single point with Bader charges (11 atoms, 300 k-points): 27 s on 4 vCPUs (AMD EPYC)."]}}